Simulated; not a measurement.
{"formula": "Tl2BiF5", "space_group": "Immm", "property": "refractive index and optical absorption", "method": {"name": "r²SCAN by independent particles, moved to HSE06's gap, without excitons, local fields, phonons or spin–orbit coupling", "program": "dft", "known_error": "In our tests on 54 crystals with direct gaps over 1.2 eV, it missed the refractive index measured below the gap by 3% on average, while Abbe numbers were about a quarter too high, and absorption near the edge was often only half the measured."}, "notes": ["The onsets share the error of HSE06's gap. In our tests on ten halides of Tl or Pb, HSE06 without spin–orbit coupling missed the measured gap by 0.3 eV on average, either way.", "In our tests on five halides of Tl or Pb, HSE06's gap with the coupling was 0.4 to 1.0 eV narrower than the measured one.", "Coordinates of k are in the reciprocal axes of the conventional cell.", "The remaining notes are on the crystal's structure and ground state.", "Without spin–orbit coupling, the gap in r²SCAN of a compound of Pb, Bi or Po can be far wider than the real one, as it is in PbTe and Bi₂Te₃.", "With spin–orbit coupling a gap in r²SCAN is usually too narrow, so it needn't be nearer the real one than the gap without."], "caution": "Some of these results are doubtful; see the notes after them.", "structure": {"cell": {"a": 4.571, "b": 6.358, "c": 11.631}, "sites": [["Tl", "4i", 0, 0, 0.3357], ["Bi", "2a", 0, 0, 0], ["F", "2b", 0, 0.5, 0.5], ["F", "8l", 0, 0.2359, 0.1452]], "relaxed_in": "r²SCAN", "starting_structure": "a calculated one from the Alexandria database"}, "values": {"refractive_index_at_long_wavelengths": 1.8, "electronic_permittivity": 3.24, "refractive_index_at_589_nm": 1.85, "refractive_index_at_589_nm_by_polarisation": {"along a": 1.83, "along b": 1.81, "along c": 1.89}, "birefringence_at_long_wavelengths": 0.068, "birefringence_at_589_nm": 0.079, "abbe_number": 25, "onset_of_direct_absorption_at_1_per_μm_eV": 4.74, "onset_above_band_gap_eV": 0.06, "onset_of_direct_absorption_at_10_per_μm_eV": 4.8, "direct_absorption_at_589_nm_per_μm": 0, "efficiency_of_an_ideal_solar_cell_0.5_μm_thick_by_direct_absorption_percent": 0.0}, "ground_state": {"method": "r²SCAN", "program": "dft", "energy_above_hull_meV_per_atom": 50, "magnetic_order": "none"}, "notes_on_the_results": {"notes": ["Every transition is moved up by 0.66 eV, which makes the least direct gap 4.74 eV, as in HSE06. The band gap in HSE06 is 4.68 eV, and without phonons nothing is absorbed between the two.", "The transition across r²SCAN's least direct gap, at a point near k = (0.5, 0.5, 0.21), is allowed: its Kane energy 2|p|²/m is 1.20 eV, as a mean over polarisations (2.9 along a, 0.73 along b and 0.00 along c).", "The polarisations' onsets lie close together: their spread, from where one reaches 1 per μm to where all do, is 0.01 eV.", "Up to 12 eV, the mean ε₂, smoothed by 0.1 eV, has peaks of 6.5 at 5.9 eV and 4.5 at 8.2 eV.", "Spin–orbit coupling, which is left out, narrows the least direct gap by 0.78 eV, and may move the onsets by as much.", "The remaining notes are on the crystal's structure and ground state.", "The crystal's relaxation began in space group P-1 with 8 atoms in the primitive cell, and ended within 0.03 Å of the higher symmetry of space group Immm.", "Another structure of this formula, one from Alexandria in space group Pnma, lies 35 meV per atom below the crystal."]}, "run_times": {"this_property": ["HSE06 single point with band energies (8 atoms, 36 k-points, bands at 5 k-points): 14 s on 16 vCPUs (Intel Xeon).", "r²SCAN single point with independent-particle optics, 2 runs (8 atoms, 96 k-points): 21 s (1 k-point for the optics, 18 empty bands) and 4.1 min (33 empty bands, k·p interpolation between the k-points) on 4 vCPUs (Intel Xeon).", "Together these used 22 vCPU-minutes."]}}